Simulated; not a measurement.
{"formula": "BaZrS3", "space_group": "Pnma", "property": "point defect", "of": {"defect": "La on Ba's site"}, "method": {"name": "r²SCAN+rVV10 supercell at one k-point, searched from several starting structures in PBEsol, corrected for its size, and set against HSE06's band edges", "program": "VASP 6.6.1, with our DFT code for the band edges and the permittivity, and pydefect 0.10.1 for the correction", "known_error": "Twenty donors' levels were 0.15 eV from measured ones on average, but the seven deeper than 0.1 eV were 0.4 off and the worst 1.4; formation energies were 0.5 eV off for Schottky and Frenkel pairs, nearly all in halides, and a like calculation of neutral oxygen vacancies was 0.8 eV off."}, "notes": ["Charges from +1 to −1 were calculated, in a supercell of 60 atoms whose images lie 10.0 Å apart. There, at one mean-value k-point, away from Γ, VASP relaxed ten defect structures with PBEsol, and then, with r²SCAN+rVV10, the best at each charge that the defect held. A relaxation stops, often at its first step in the second functional, once it is predicted to gain under 4 meV more in the first or 8 meV in the second, and that gain is counted. One that runs out of steps may have up to 50 meV left. The size correction (after Kumagai and Oba) uses a static permittivity of 59 to 66 by axis.", "Only the nearest neighbours are listed, so longer bonds may be left out.", "The remaining notes are on the crystal's structure and ground state.", "The gap in r²SCAN+rVV10 is typically 20 to 30% too narrow, by our tests."], "caution": "Some of these results are doubtful; see the notes after them.", "structure": {"cell": {"a": 7.098, "b": 9.993, "c": 7.011}, "sites": [["Ba", "4c", 0.0467, 0.25, 0.4902], ["Zr", "4a", 0, 0, 0], ["S", "4c", 0.4951, 0.25, 0.5633], ["S", "8d", 0.2105, 0.533, 0.7105]], "relaxed_in": "r²SCAN+rVV10", "starting_structure": "a calculated one from the Materials Project"}, "values": {"host_band_gap_eV": 1.81, "stable_charges": [1, 0], "transition_levels": [{"charges": "+1/0", "above_valence_band_eV": 1.81, "below_conduction_band_eV": 0.0, "kind": "shallow donor"}], "formation_energy_with_fermi_level_at_valence_band_top_eV": {"+1": -1.81, "0": -0.01}, "formation_energy_with_fermi_level_in_mid_gap_eV": -0.91, "growth_for_these_energies": {"favours_the_defect": "most", "chemical_potentials_from_elements_at_0_K_eV": {"La": -3.3, "Ba": -2.88}, "in_equilibrium_with": ["solid ZrS (structure by analogy)", "solid La₂ZrS₅ from the Materials Project"]}}, "ground_state": {"method": "r²SCAN+rVV10", "program": "our DFT code", "energy_above_hull_meV_per_atom": 0, "magnetic_order": "none"}, "notes_on_the_results": {"notes": ["Aligned by the mean electrostatic potential, HSE06's valence-band top lies 0.35 eV below r²SCAN+rVV10's, and its conduction-band bottom 0.13 eV above r²SCAN+rVV10's, whose gap is 1.33 eV with the supercell's settings. Unless it is said below, a deep level stays put while those edges move, so its depth changes by that edge's shift.", "The level (+1/0) is shallow: no deeper state of its electron was found by a search that began in PBEsol, and a hydrogen-like model with a calculated band mass of 0.36 free-electron masses binds it by under 0.01 eV.", "At a charge of +1, it has 8 S at 2.96 to 3.30 Å, where Ba had 8 S at 3.15 to 3.43 Å, and lies 0.3 Å off the site.", "Where La has a partly filled d or f shell, its levels are less sure, since r²SCAN misplaces such a shell. At a charge of −1 the extra electrons spread widely from each of the search's usual starting structures that settled in PBEsol, whose conduction band lies too low. So four distorted starting structures were relaxed again at a k-point where that band lies 0.60 eV higher. None gave a settled structure with those electrons localised in the gap. A DX centre isn't ruled out.", "When neutral it costs about nothing, so it mixes freely with the host."]}, "run_times": {"this_property": ["Our DFT code, r²SCAN single point, 2 runs (20 atoms): 14 s (24 k-points) and 29 s (90 k-points) on 4 vCPUs (Intel Xeon 6975P-C).", "Our DFT code, r²SCAN single point with band energies, 4 runs (20 atoms): from 12 s (32 k-points, bands at 4 k-points) to 36 s (24 k-points, bands at 57 k-points) on 4 vCPUs, summing to 1.8 min.", "Our DFT code, HSE06 single point with band energies (20 atoms, 32 k-points, bands at 4 k-points): 2.2 min on 32 vCPUs (AMD EPYC).", "Our DFT code, r²SCAN DFPT Γ-point phonons, permittivity and Born charges with their ground state (20 atoms, 72 k-points, further k-points of its own for the field's response): 2.7 min on 16 vCPUs (AMD EPYC).", "pydefect, finite-size charge corrections, 9 runs: 2 to 4 s each on 4 vCPUs (AMD EPYC), summing to 29 s.", "Its runs, timed or not, include those on the perfect crystal, and any on an element, but not those behind its hull of competing phases."]}}